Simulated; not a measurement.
{"formula": "Hf6Fe5Co", "space_group": "Immm", "property": "electric field gradients and quadrupole couplings", "method": {"name": "r²SCAN", "program": "dft", "known_error": "In our tests on 74 crystals, none a known magnet or with a U, 83 quadrupole couplings lay typically 10% from the measured ones, but small ones can be far off, and in four salts with nearly degenerate d orbitals Fe's Mössbauer splittings were mostly 1.6 to 3 times too large."}, "notes": ["The gradients are for atoms at rest. Vzz is the tensor's principal value of largest size. A coupling is the size of eQVzz/h, for the isotope's tabulated quadrupole moment Q (Stone, IAEA, INDC(NDS)-0833, 2021). A site's number counts its element's sites in the structure's order.", "Spin–orbit coupling is left out, which can move the gradients at and beside Hf. In our tests it moved some heavy elements' by next to nothing, and Bi's in Bi₂Se₃ by over half.", "The gradients are those of the magnetic state, whose order, uneven filling of the orbitals or slight distortion can give a site a gradient or an asymmetry that the structure's symmetry forbids. Where it makes a site's atoms differ, the largest is given. An NQR line leaves out the hyperfine field of that order, which would split it.", "The remaining notes are on the crystal's structure and ground state.", "r²SCAN puts the magnetic metals Cr, Fe and Co too low in energy beside many of their compounds, so one that has been made can seem unstable, most of all where that element is among its competing phases.", "r²SCAN can give a metal moments that are too large, or that the real one lacks, and can choose the wrong order."], "values": {"sites": {"Hf1": {"Vzz_1e21_V_per_m2": -3.63, "asymmetry": 0.58, "isotope": "177Hf", "quadrupole_coupling_size_MHz": 296, "highest_NQR_line_MHz": 61.1}, "Hf2": {"Vzz_1e21_V_per_m2": 3.94, "asymmetry": 0.33, "isotope": "177Hf", "quadrupole_coupling_size_MHz": 321, "highest_NQR_line_MHz": 68.0}, "Fe1": {"Vzz_1e21_V_per_m2": 0.86, "asymmetry": 0.05}, "Fe2": {"Vzz_1e21_V_per_m2": -0.4, "asymmetry": 0.05}, "Fe3": {"Vzz_1e21_V_per_m2": -0.65, "asymmetry": 0.21}, "Co": {"Vzz_1e21_V_per_m2": -0.71, "asymmetry": 0.26, "Vzz_axis": "along b", "isotope": "59Co", "quadrupole_coupling_size_MHz": 7.24, "highest_NQR_line_MHz": 1.54}}}, "structure": {"cell": {"a": 4.463, "b": 6.218, "c": 13.394}, "sites": [["Hf", "4g", 0, 0.2483, 0], ["Hf", "8l", 0, 0.2507, 0.3325], ["Fe", "2b", 0, 0.5, 0.5], ["Fe", "4i", 0, 0, 0.1657], ["Fe", "4j", 0.5, 0, 0.3328], ["Co", "2c", 0.5, 0.5, 0]], "relaxed_in": "r²SCAN", "starting_structure": "a calculated one from the Alexandria database"}, "ground_state": {"method": "r²SCAN", "program": "dft", "energy_above_hull_meV_per_atom": 48, "magnetic_order": "antiferromagnetic"}, "notes_on_the_results": {"notes": ["By Löwdin's projections, Co's d orbitals hold 7.81 electrons, and dxy + dx²−y² − (dxz + dyz)/2 − dz² is +0.02, with z along the axis of Vzz. These counts move charge from anions to cations, so they compare only between sites with like neighbours, and to about 0.03 electron. A positive imbalance makes Vzz more positive, but uneven p orbitals, which aren't counted, often outweigh it.", "At Hf1, Hf2, Fe1, Fe2 and Fe3, a coarser mesh of k-points may change the gradient by up to a quarter, or by 0.04 × 10²¹ V/m² where it is small."]}, "run_times": {"this_property": ["r²SCAN single point with electric field gradients, 2 runs (24 atoms, spin-polarised): 2.2 min (504 k-points) and 2.9 min (252 k-points) on 16 vCPUs.", "r²SCAN single point (24 atoms, 240 k-points, spin-polarised): 3.0 min on 16 vCPUs (AMD EPYC).", "Together these used 2.2 vCPU-hours."]}}